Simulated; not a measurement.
{"formula": "Na3Tm2InSe6", "space_group": "C2/m", "property": "point defect", "of": {"defect": "In vacancy"}, "method": {"name": "HSE06 supercell at one k-point, with the atoms held where r²SCAN+rVV10 left them after a search in PBEsol, and corrected for its size", "program": "VASP 6.6.1, with our DFT code for the band gap and the permittivities, and pydefect 0.10.1 for the correction", "known_error": "This sort of defect wasn't checked systematically, but donors' levels deeper than 0.1 eV were 0.3 eV from measured ones on average, and anion vacancies' 0.5 eV; it binds localised holes less deeply than our study in r²SCAN, by up to 2 eV in the widest gaps."}, "notes": ["Charges from +3 to −3 were calculated, in a supercell of 48 atoms whose images lie 10.8 Å apart. There, at one mean-value k-point, away from Γ, VASP relaxed 40 defect structures with PBEsol, and then, with r²SCAN+rVV10, the best at each charge that the defect held. A relaxation stops, often at its first step in the second functional, once it is predicted to gain under 4 meV more in the first or 8 meV in the second, and that gain is counted. One that runs out of steps may have up to 50 meV left. The size correction (after Kumagai and Oba) uses a static permittivity of 9.2 to 16.6 by axis.", "At a charge of −1 or above, the vacancy's holes can bond the anions around it in many ways. So further starting structures brought those anions together, or moved one towards the empty site. The most promising new structures, if any, were also relaxed in r²SCAN+rVV10, and count where it finds them clearly lower. A still lower one isn't ruled out.", "The remaining notes are on the crystal's structure and ground state.", "Tm is calculated as trivalent, with its 4f electrons held in the core, so their moment and levels are left out. Its PAW file is pslibrary's, regenerated with an added f projector that was set by agreement with VASP.", "Tm's empty 4f level may really lie below the conduction band, and narrow the gap.", "The gap in r²SCAN+rVV10 is typically 20 to 30% too narrow, by our tests."], "caution": "Some of these results are doubtful; see the notes after them.", "values": {"host_band_gap_eV": 2.21, "stable_charges": null, "transition_levels": [{"charges": "+3/+1", "above_valence_band_eV": null, "below_conduction_band_eV": null}, {"charges": "+1/-1", "above_valence_band_eV": null, "below_conduction_band_eV": null}, {"charges": "-1/-3", "above_valence_band_eV": 1.07, "below_conduction_band_eV": 1.14}]}, "structure": {"cell": {"a": 6.973, "b": 12.076, "c": 7.272, "beta": 108.61}, "sites": [["Na", "2a", 0, 0, 0], ["Na", "4g", 0, 0.3342, 0], ["Tm", "4h", 0, 0.1667, 0.5], ["In", "2d", 0, 0.5, 0.5], ["Se", "4i", 0.247, 0, 0.7281], ["Se", "8j", 0.2409, 0.3353, 0.7289]], "relaxed_in": "r²SCAN+rVV10", "starting_structure": "a calculated one from the Alexandria database"}, "ground_state": {"method": "r²SCAN+rVV10", "program": "our DFT code", "energy_above_hull_meV_per_atom": 19, "magnetic_order_without_4f_moments": "none"}, "notes_on_the_results": {"notes": ["VASP then ran HSE06 on six of the defect's structures and on the perfect cell, with the atoms held. Those are the states that were stable in r²SCAN or might become so, and the hybrid hasn't tested any other charge. The valence-band top is the perfect cell's highest level, moved by r²SCAN's step from its k-point to the true top, and the gap of 2.2 eV is HSE06's by our DFT code. The 4f electrons of Tm are held in the core, so any band edge, level or trapping that they would bring is left out.", "As the Fermi level rises through the gap, the defect's charge seems to go from +3 to +1, then −1, then −3. (+3/+1) isn't settled, and came out 0.32 eV above the valence-band top and 1.88 eV below the conduction-band bottom. It takes more than one electron at once, but there the charge +2 lies 0.02 eV higher, so near that a negative U isn't shown. (+1/−1) isn't settled: at a charge of 0, its hole might trap itself in so polar a crystal, and no distortion that would trap it was calculated. Whatever that state's energy, the charges +1 and −1 cross 1.00 eV above the valence-band top and 1.20 eV below the conduction-band bottom, so the acceptor level is at least that deep. The charge of +1 may not be stable at all, since the state at a charge of 0 may lie lower. (−1/−3) lies 1.07 eV above the valence-band top and 1.14 eV below the conduction-band bottom. It takes more than one electron at once (negative U), and there the charge −2 lies 0.17 eV higher.", "Counting from the valence-band top, the study from r²SCAN+rVV10's energies, in the same gap, has (+3/+2) at 0.19 eV; (+2/+1) at 0.24 eV; (+1/−2) unsettled at 0.82 eV; (−2/−3) at 1.23 eV. That study's energy at a charge of −2 isn't plain r²SCAN's, whose self-interaction tends to spread a carrier. The trapped hole's energy is taken from its orbital, as calculated in the same structure without that carrier.", "At a charge of −3, its 6 nearest Se (at first 2.78 Å away) move about 0.15 Å outwards. At a charge of −1, its 6 nearest Se (at first 2.78 Å away) move by up to 0.3 Å outwards and 0.7 Å inwards, and two Se have formed a bond of 2.41 Å. At a charge of +1, one Se atom nearby moves 2.4 Å, into the empty site, and then has 4 Se at 2.70 Å. At a charge of +3, one Se atom nearby moves 3.0 Å, into the empty site, and then has 5 Se at 2.39 to 2.70 Å.", "With self-interaction taken out, the study in r²SCAN traps a hole 1.23 eV from the valence-band top, at a charge of −2. Methods can differ by half an eV or more on such a carrier, even on one structure.", "At a charge of +1 and +3 it has in effect become Se on In's site beside a vacancy of Se. No barrier to that change was calculated, so a plain vacancy may persist, with other levels. Only the nearest neighbours are listed, so longer bonds may be left out.", "The study in r²SCAN has these doubts, which the hybrid hasn't tested. With the Fermi level at the valence-band top, Tm on In's site and a distant vacancy of Tm together cost 0.8 eV less, so there this vacancy may turn into such a pair."]}, "run_times": {"this_property": ["Our DFT code, r²SCAN single point, 2 runs (12 atoms): 21 s (32 k-points) and 47 s (135 k-points) on 4 vCPUs (Intel Xeon).", "Our DFT code, r²SCAN single point with band energies (12 atoms, 32 k-points, bands at 84 k-points): 12 s on 16 vCPUs (AMD EPYC).", "Our DFT code, r²SCAN single point with band energies, 3 runs (12 atoms): from 13 s (32 k-points, bands at 11 k-points) to 25 s (84 k-points, bands at 4 k-points) on 4 vCPUs (Intel Xeon), summing to 57 s.", "Our DFT code, HSE06 single point with band energies (12 atoms, 36 k-points, bands at 2 k-points): 97 s on 16 vCPUs (AMD EPYC).", "Our DFT code, r²SCAN DFPT Γ-point phonons, permittivity and Born charges with their ground state (12 atoms, 60 k-points, 320-point k-mesh for the field's response in a reduced basis): 15 min on 16 vCPUs (Intel Xeon).", "pydefect, finite-size charge corrections, 56 runs: 1 to 5 s each on 4 vCPUs (AMD EPYC), summing to 1.8 min.", "Its runs, timed or not, include those on the perfect crystal, and the semilocal search for the defect's structures."]}}